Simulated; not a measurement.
{"formula": "PbZrO3", "space_group": "R-3c", "property": "Bader charges", "method": {"name": "r²SCAN, with Bader's analysis of the density", "program": "our DFT code", "known_error": "In our tests on over 100 crystals, our DFT code's and VASP's mean charges of an element differed by 0.01 e in the median, and by about 0.3 e at most, in perchlorates, where our DFT code's match a calculation with all the electrons."}, "notes": ["A Bader charge is not an oxidation state: in a salt it's usually smaller, and in an alloy it also counts how the atoms share the space.", "Our own script averages the atoms' charges, and gives any maximum of the density on a bond between two like atoms of a non-metal or metalloid to those atoms.", "The values leave out spin–orbit coupling.", "The remaining notes are on the crystal's structure and ground state.", "The gap in r²SCAN is typically 20 to 30% too narrow, by our tests.", "With spin–orbit coupling a gap in r²SCAN is usually too narrow, so it needn't be nearer the real one than the gap without."], "caution": "The crystal's structure or ground state is in some doubt; see the notes after the results.", "structure": {"cell": {"a": 5.864, "c": 14.259}, "sites": [["Pb", "6a", 0, 0, 0.25], ["Zr", "6b", 0, 0, 0], ["O", "18e", 0.4346, 0, 0.25]], "relaxed_in": "r²SCAN", "starting_structure": "a calculated one from the Open Quantum Materials Database"}, "values": {"mean_charges_e": {"Pb": 1.39, "Zr": 2.67, "O": -1.35}, "mean_basin_volumes_Å3": {"Pb": 20.4, "Zr": 9.9, "O": 13.5}}, "ground_state": {"method": "r²SCAN", "program": "our DFT code", "energy_above_hull_meV_per_atom": 50, "magnetic_order": "none"}, "notes_on_the_results": {"notes": ["The remaining notes are on the crystal's structure and ground state.", "Another structure of this formula, a measured one (COD 2003071) in space group Pbam, lies 16 meV per atom below the crystal."]}, "run_times": {"this_property": ["Our DFT code, r²SCAN single point with Bader charges (10 atoms, 7×7×7 k-mesh): 10 s on 4 vCPUs (AMD EPYC)."]}}